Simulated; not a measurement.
{"formula": "BaSi", "space_group": "Cmcm", "property": "surface energy and work function", "of": {"face": "(1 1 0)", "termination": "Ba, with Si at 1.41 Å beneath it as cut"}, "method": {"name": "r²SCAN on a slab", "program": "dft", "known_error": "In our r²SCAN tests, work functions were 0.2 eV too low on average and up to 0.7 (37 faces of 16 crystals), and five elements' mean surface energies within 21% of measurement; compounds' are untested."}, "notes": ["Those differ slightly, which adds to the error of any difference between the runs, and can by itself fail a check.", "The surface stress is rough: in our test on one face of a metal, it went from 0.8 to 1.9 N/m with the mesh and the thickness.", "The cut breaks 22.1 Ba–Si (3.42 to 3.47 Å) and 14.8 Ba–Ba (3.94 to 4.22 Å) bonds per nm², for the two new faces together.", "The slab is bare and stoichiometric. A learned potential (PET-OMat) chose its cut and starting positions, from which r²SCAN relaxed it. A reconstruction may have been missed, and no other thickness was tried."], "caution": "The crystal's structure or ground state is in some doubt; see the notes after the results.", "values": {"surface_energy_J_per_m2": 0.86, "work_function_eV": 1.84, "tensile_surface_stress_averaged_over_directions_N_per_m": 1.1, "outer_atoms_move_out_from_slab_middle_A": {"Ba": 0.03}}, "structure": {"cell": {"a": 5.063, "b": 12.053, "c": 4.146}, "sites": [["Ba", "4c", 0, 0.1392, 0.25], ["Si", "4c", 0, 0.4425, 0.25]], "relaxed_in": "r²SCAN", "starting_structure": "a measured one from the Crystallography Open Database", "slab": {"atoms": 12, "thickness_A": 14.0, "surface_cell": {"a": 4.15, "b": 6.54, "gamma": 90.0}}}, "ground_state": {"method": "r²SCAN", "program": "dft", "energy_above_hull_meV_per_atom": 0, "magnetic_order": "none"}, "notes_on_the_results": {"notes": ["The remaining notes are on the crystal's structure and ground state.", "Learned potentials relaxed some other structures of this formula and put them higher, and DFT didn't calculate them, so one may still be lower."]}, "run_times": {"this_property": ["The learned potential PET-OMat, first guess at the structure, which DFT may not use (4 atoms): 9 s on 4 vCPUs (AMD EPYC).", "The learned potential PET-OMat, screening and relaxations of candidate slabs, 3 runs (at most 112 atoms): from 17 s (1 face) to 69 s (12 faces) on 16 vCPUs, summing to 1.9 min.", "r²SCAN relaxation in a fixed cell, 4 runs (cell with vacuum, 4 steps): from 10 s (12 atoms, 54 k-points) to 67 s (32 atoms, 24 k-points) on 16 vCPUs, summing to 1.8 min.", "r²SCAN single point, 2 runs (12 atoms, cell with vacuum): 14 s (154 k-points) and 14 s (126 k-points) on 16 vCPUs (AMD EPYC).", "r²SCAN single point, 3 runs (4 atoms): from 23 s (1,936 k-points) to 24 s (1,694 k-points) on 4 vCPUs (AMD EPYC), summing to 70 s.", "r²SCAN single point, 3 runs: from 18 s (16 atoms, 121 k-points, cell with vacuum) to 60 s (32 atoms, 54 k-points, cell with vacuum) on 16 vCPUs (AMD EPYC), summing to 98 s.", "r²SCAN single point with band energies (32 atoms, 54 k-points, bands at 17 k-points, cell with vacuum): 91 s on 16 vCPUs (AMD EPYC).", "Together these used 2.0 vCPU-hours.", "These runs were for 4 cuts of its faces together."]}}